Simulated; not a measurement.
{"formula": "Mn3SeI7", "space_group": "P3m1", "property": "plasma frequency and Fermi velocity", "method": {"name": "r²SCAN+U+rVV10 (U = 1.7 eV on Mn)", "program": "The DFT code and BoltzTraP2 26.3.1", "known_error": "In our tests on 28 metals, its plasma frequencies missed the measured ones by 13% in the median and were mostly too high, most of all in the magnets Fe and FeSn, at 1.7 and 2.6 times the measured."}, "notes": ["BoltzTraP2 interpolated the bands from 1344 irreducible k-points. The sums over the Fermi surface are at 300 K, without spin–orbit coupling. The plasma frequency is Drude's, unscreened. All electrons are taken to have one mean free path λ, which isn't calculated. Correlations that make electrons heavier are left out.", "These figures depend on the U, and this method can leave a real Mott insulator metallic.", "These are the figures of the magnetic order that is given, and can change much with that order.", "The remaining notes are on the crystal's structure and ground state.", "r²SCAN+U+rVV10 can choose the wrong magnetic order, or give one to a crystal that really has none."], "caution": "The crystal's structure or ground state is in some doubt; see the notes after the results.", "structure": {"cell": {"a": 8.029, "c": 6.319}, "sites": [["Mn", "3d", 0.1599, 0.8401, 0], ["Se", "1a", 0, 0, 0.2046], ["I", "1b", "1/3", "2/3", 0.7539], ["I", "3d", 0.5013, 0.4987, 0.2497], ["I", "3d", 0.8353, 0.1647, 0.7293]], "relaxed_in": "r²SCAN+U+rVV10 (U = 1.7 eV on Mn)", "starting_structure": "a calculated one, made by putting other elements into a structure from the Materials Project or the Crystallography Open Database and relaxing it with the learned potential PET-OMat"}, "values": {"plasma_frequency_eV": 1.23, "rms_fermi_velocity_1e5_m_per_s": 1.66, "resistivity_times_mean_free_path_1e-16_ohm_m2": 62.6, "lowest_plasma_frequency_eV": 1.15, "highest_plasma_frequency_eV": 1.27, "resistivity_times_mean_free_path_along_best_axis_1e-16_ohm_m2": 61.1, "resistivity_times_mean_free_path_along_worst_axis_1e-16_ohm_m2": 65.8, "spin_polarisation_of_current_percent": 100}, "ground_state": {"method": "r²SCAN+U+rVV10", "program": "dft", "energy_above_hull_meV_per_atom": 158, "magnetic_order": "ferromagnetic"}, "notes_on_the_results": {"notes": ["The plasma frequency is 1.27 eV in the ab plane and 1.15 along c, with a root mean square of 1.23.", "The resistivity times λ is 61.1 × 10⁻¹⁶ Ω m² in the ab plane and 65.8 along c, with a harmonic mean of 62.6.", "The mean plasma frequency is 1.23 eV for the majority spin and 0.02 eV for the minority spin, which add in squares. In these sums the two spins have 0.67 and 0.00 states per eV and atom. With one relaxation time, the current's spin polarisation is 100%, in favour of the majority spin.", "The remaining notes are on the crystal's structure and ground state.", "The crystal comes out as a metal with its U, which suits insulators: a U favours moments, and an order of charges or orbitals that would open a gap can be missed."]}, "run_times": {"this_property": ["r²SCAN+U+rVV10 single point with band energies, 12 runs (11 atoms, 252 k-points, spin-polarised): from 41 s (bands at 31 k-points) to 3.1 min (bands at 448 k-points) on 16 vCPUs, summing to 24 min.", "BoltzTraP2, band interpolation and Boltzmann transport, 5 runs (11 atoms, 13 bands): from 4 s (31 irreducible k-points) to 18 s (1,344 irreducible k-points) on 4 vCPUs (AMD EPYC), summing to 37 s.", "Together these used 6.5 vCPU-hours."]}}